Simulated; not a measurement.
{"formula": "La2ZrS5", "space_group": "Pnma", "property": "relaxed structure and ground state", "method": {"name": "r²SCANh", "program": "dft", "in_general": "The crystal is relaxed with density functional theory in a plane-wave PAW code, using r²SCANh, a hybrid of r²SCAN with a tenth of exact exchange, with spin. DFT starts from a learned potential's guess (PET-MAD or PET-OMat) where that lies near the starting structure, and from the starting structure too where the guess goes far. A few collinear magnetic orders are tried wherever a moment survives, and the relaxation keeps the starting symmetry unless such an order lowers it. All this is at 0 K, for perfectly ordered crystals, without zero-point energy, spin–orbit coupling, a Hubbard U or long-range dispersion forces. Here r²SCAN relaxes each crystal first and searches its magnetic orders. r²SCANh then relaxes it again on a coarser k-mesh, and its energy is corrected to the usual mesh by the change that r²SCAN shows between the two. That leaves an error of about 2 meV per atom in an insulator, and up to 20 in a metal. Where both functionals give a crystal no moments and a gap of over 0.15 eV, and r²SCAN shows that the coarser mesh displaces its structure, that is corrected in the same way."}, "values": {"volume_Å3_per_atom": 22.14, "density_g_per_cm3": 4.96, "formation_energy_eV_per_atom": -2.353, "band_gap_eV": 1.96, "least_direct_gap_eV": 1.96, "magnetic_order": "none"}, "structure": {"cell": {"a": 11.594, "b": 8.213, "c": 7.44}, "sites": [["La", "8d", 0.1725, 0.0012, 0.0523], ["Zr", "4c", 0.0091, 0.25, 0.5728], ["S", "4c", 0.0046, 0.25, 0.941], ["S", "4c", 0.1897, 0.25, 0.3574], ["S", "4c", 0.2933, 0.25, 0.8364], ["S", "8d", 0.0763, 0.5338, 0.6735]], "relaxed_in": "r²SCANh", "starting_structure": "a measured one from the Crystallography Open Database", "before_relaxation": {"space_group": "Pnma", "cell": {"a": 11.478, "b": 8.201, "c": 7.38}, "sites": [["La", "8d", 0.1712, 0.0018, 0.0584], ["Zr", "4c", 0.01, 0.25, 0.5709], ["S", "4c", 0.0044, 0.25, 0.9423], ["S", "4c", 0.1931, 0.25, 0.3594], ["S", "4c", 0.2915, 0.25, 0.84], ["S", "8d", 0.0736, 0.5347, 0.6777]]}}, "measured": ["Measured at 100 K: a = 11.478 Å, b = 8.201 Å and c = 7.380 Å (Raw and Ibers, Acta Crystallographica E, 2011; COD 2232987). The relaxed volume is 2.0% larger. In the measured cell, the relaxed fractional coordinates put every atom within 0.05 Å of its measured place."], "notes_on_the_results": {"notes": ["Relaxed La₂ZrS₅: space group Pnma, 32 atoms in the primitive cell, 22.14 Å³ per atom, 4.96 g/cm³", "Neighbours: La has 9 S (8 at 2.91 to 3.06 and 1 at 3.54 Å). Zr has 7 S at 2.57 to 2.74 Å. S1 has 1 Zr at 2.74 Å and 4 La (2 at 2.91 and 2 at 2.94 Å). S2 has 1 Zr at 2.64 Å and 4 La (2 at 2.99 and 2 at 3.06 Å). S3 has 1 Zr at 2.59 Å and 4 La (2 at 2.95 and 2 at 2.98 Å). S4 has 2 Zr at 2.57 and 2.74 Å (106° apart) and 3 La (1 at 3.04, 1 at 3.06 and 1 at 3.54 Å).", "Formation energy: −2.353 eV per atom, from double hcp La (space group P6_3/mmc), ω-Zr (space group P6/mmm; r²SCANh puts this form 13 meV per atom lower than hcp Zr) and orthorhombic S₈ (space group Fddd).", "Magnetism: no moments.", "r²SCAN had relaxed the crystal to 22.19 Å³ per atom.", "Band gap (r²SCANh): 1.96 eV, direct, at Γ. On this structure r²SCAN's gap is 1.42 eV, and direct."]}, "run_times": {"this_calculation": ["The learned potential PET-MAD, first guess at the structure, which DFT may not use (32 atoms): 15 s on 4 vCPUs (AMD EPYC).", "r²SCAN single point, 3 runs (32 atoms): from 11 s (64 k-points) to 21 s (18 k-points, spin-polarised) on 16 vCPUs (AMD EPYC), summing to 47 s.", "r²SCAN single point (32 atoms, 8 k-points): 13 s on 4 vCPUs (AMD EPYC).", "r²SCAN relaxation (32 atoms, 18 k-points, 7 steps): 17 s on 16 vCPUs (AMD EPYC).", "r²SCANh relaxation (32 atoms, 8 k-points, 5 steps): 64 s on 32 vCPUs (Intel Xeon).", "r²SCAN single point with band energies, 2 runs (32 atoms, 18 k-points): 27 s (bands at 5 k-points) and 92 s (bands at 60 k-points) on 16 vCPUs (Intel Xeon).", "r²SCANh single point (32 atoms, 18 k-points): 65 s on 32 vCPUs (AMD EPYC).", "Together these used 2.0 vCPU-hours."]}}